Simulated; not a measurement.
{"formula": "Y3PtAg2In3", "space_group": "P-62m", "property": "electric field gradients and quadrupole couplings", "method": {"name": "r²SCAN", "program": "dft", "known_error": "These runs use's own PAW data, which differ from the ground state's."}, "notes": ["The gradients are for atoms at rest. Vzz is the tensor's principal value of largest size. A coupling is the size of eQVzz/h, for the isotope's tabulated quadrupole moment Q (Stone, IAEA, INDC(NDS)-0833, 2021).", "Spin–orbit coupling is left out, which can move the gradients at and beside Pt and In. In our tests it moved some heavy elements' by next to nothing, and Bi's in Bi₂Se₃ by over half.", "We haven't compared a gradient at Pt with measurement, so the known error doesn't cover it."], "caution": "Some of these results are doubtful; see the notes after them.", "values": {"sites": {"Y": {"Vzz_1e21_V_per_m2": -1.19, "asymmetry": 0.81}, "Pt": {"Vzz_1e21_V_per_m2": 11.5, "asymmetry": 0.0, "Vzz_axis": "along c"}, "Ag": {"Vzz_1e21_V_per_m2": 9.1, "asymmetry": 0.0}, "In": {"Vzz_1e21_V_per_m2": -5.19, "asymmetry": 0.25, "isotope": "115In", "quadrupole_coupling_size_MHz": 96.8, "highest_NQR_line_MHz": 16.1}}}, "structure": {"cell": {"a": 7.69, "c": 3.992}, "sites": [["Y", "3f", 0.3974, 0, 0], ["Pt", "1a", 0, 0, 0], ["Ag", "2d", "1/3", "2/3", 0.5], ["In", "3g", 0.7439, 0, 0.5]], "relaxed_in": "r²SCAN", "starting_structure": "a calculated one from the Open Quantum Materials Database"}, "ground_state": {"method": "r²SCAN", "program": "dft", "energy_above_hull_meV_per_atom": 28, "magnetic_order": "none"}, "notes_on_the_results": {"notes": ["At Pt, a coarser mesh of k-points changes the gradient by 12%.", "By Löwdin's projections in the DFT code, Pt's d orbitals hold 9.04 electrons, and dxy + dx²−y² − (dxz + dyz)/2 − dz² is +0.02, with z along the axis of Vzz. These counts move charge from anions to cations, so they compare only between sites with like neighbours, and to about 0.03 electron. A positive imbalance makes Vzz more positive, but uneven p orbitals, which aren't counted, often outweigh it.", "The gradient at Pt is what is left of large parts that cancel.", "At Y, Ag and In, a coarser mesh of k-points may change the gradient by up to a quarter, or by 0.04 × 10²¹ V/m² where it is small.", "Where the asymmetry is near 1, Vzz's sign and axis say little."]}, "run_times": {"this_property": ["r²SCAN single point with electric field gradients (9 atoms, 2,541 k-points): 1.8 min on 4 vCPUs (Intel Xeon).", "r²SCAN single point with electric field gradients on a coarser k-mesh as a check (9 atoms, 1,296 k-points): 44 s on 4 vCPUs (Intel Xeon).", "r²SCAN single point (9 atoms, 637 k-points): 45 s on 4 vCPUs (AMD EPYC).", "Together these used 13 vCPU-minutes."]}}